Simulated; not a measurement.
{"material": "rutile TiO₂, as a (110) film strained 50% of the way to the lattice of WO₂", "wanted": "its permittivity, soft modes and gap, as a capacitor's dielectric", "series": ["rutile TiO₂, as a (110) film strained 50% of the way to the lattice of an electrode: the electrode changes", "rutile TiO₂, as a (110) film strained towards the lattice of WO₂: the share of the misfit changes", "rutile TiO₂, as a (hkl) film strained 50% of the way to the lattice of WO₂: the film's plane changes"], "method": "Plane-wave PAW DFT in VASP 6.6.1 (a patched build, r10), at 0 K and without spin, in a neutral periodic cell, Ti₈O₁₆. It has a cutoff of 600 eV, mostly the GW potentials, a correction for Pulay stress, and 16 k-points, moved a quarter of a step off Γ. The learned potential PET-MAD searched for distortions from 33 shaken starts, and PBEsol relaxed its lowest 2 minima and went on from the lowest. Each functional relaxed the atoms and the lattice itself, and went on downhill wherever a vibration at Γ was unstable, alone or with a strain, whose stiffness was taken from the learned potential. So only distortions with this cell's period were tried. The film is a bulk cell with no surfaces, which can stretch and shear out of its plane. Its strain is counted from the stress-free cell's lattice in the same functional, made tetragonal at its own volume, and is positive in tension. The electrode gives only its lattice, which is relaxed in that functional without spin, in a cell that lets its W atoms pair. The misfit is between the two crystals' lattices, each averaged to its ideal phase's symmetry. Force constants are by central differences: along all 69 directions in PBEsol, and along the soft and polar ones (10 in r²SCAN+rVV10 and 10 in the LDA) in the others, with PBEsol's between the rest. Optical permittivities and Born charges are by perturbation theory, which VASP doesn't have for meta-GGAs. So each permittivity that is labelled r²SCAN+rVV10 has that functional's structure and forces, but PBEsol's optical part and Born charges on that structure. For fields of 1 MV/cm, the atoms are relaxed at fixed strain under the field's forces on their zero-field Born charges, with the symmetry that the field leaves. Gaps are on a finer mesh through Γ. A hybrid's is for the r²SCAN+rVV10 structure, as PBEsol's gap there plus the hybrid's change from it on a coarse mesh. The dielectric-dependent hybrid is PBE0 with its share of exact exchange set to 1 over PBEsol's mean optical permittivity there.", "definitions": "Permittivities are relative and at fixed strain, for one domain with classical ions at 0 K, and have no part from moving walls, hopping defects or carriers. a, b and c are the conventional axes of the ideal rutile structure, as this cell deforms them. Where it shears them, values along a, b and c are along the three perpendicular directions that lie nearest to them. A mean is a third of the trace. A numerical range is for every force constant being 0.1 eV/Å² stiffer or softer, and a permittivity is given as over a value where a direction that carries a dipole is too flat to resolve. The permittivity between two fields is the change in electric displacement over the change in field, each applied to the relaxed cell. An axis's soft mode is the lowest transverse vibration that gives at least a tenth of the ions' permittivity along it, or else the one that gives most. Where several give about a tenth, a slight change in the forces can change which that is. Even with no strain, a film's plane can split equal vibrations, and so their share. A negative frequency is an imaginary one. A polar distortion is one that allows a polarisation which the ions on their ideal sites wouldn't, and may be only a dopant's off-centring. Shifts are from the nearest ideal sites, less the anions' mean shift. Their polarisation has no part from the electrons, and includes that of the atoms that move around a dopant or vacancy, which isn't ferroelectricity. Space groups hold within 0.012 Å, and coordinations are Hoppe's effective ones. A cell's framework is the bonds of the cations on Ti's sites, up to 1.3 times each one's mean length. The cell counts as its phase while it keeps most of the ideal framework's bonds, gains few others, and keeps roughly its shape, so it may be tilted, distorted, or rebuilt around a dopant.", "known_errors": ["Against measurements, where the first method is judged by marks that were set beforehand. In these checks alone, a cell with any polar distortion counts as having a 1/ε of 0, since none of the measured crystals is ferroelectric.", "1/ε of rutile, anatase, SnO₂ and GeO₂ at room temperature, in r²SCAN+rVV10, PBEsol and the LDA: 7 values are off by a mean 27%, 31% and 21%, or with signs −23%, −31% and −19% (mark 20%). That misses.", "1/ε of rutile, titanates and BaZrO₃ under 50 K, in r²SCAN+rVV10, PBEsol and the LDA: 6 values are off by a mean 32%, 49% and 31%, or with signs −27%, −49% and −2.7% (mark 20%). That misses.", "1/ε between undoped oxides or their axes, in r²SCAN+rVV10, PBEsol and the LDA: 20 changes are off by 23%, 24% and 26% of their mean size (mark 50%); the sign is right in 20, 20 and 20 of 20 (mark 80%). That passes. Scored again afterwards, with each polar cell's own permittivity: 20 changes are off by 24%, 26% and 26% of their mean size; the sign is right in 20, 19 and 20 of 20.", "Anatase's soft mode under strain, with no measurement on strained rutile, in r²SCAN+rVV10, PBEsol and the LDA: 3 changes are off by 113%, 121% and 62% of their mean size (mark 50%); the sign is right in 3, 3 and 3 of 3 (mark 100%). That misses.", "SrTiO₃'s permittivity between ±1 MV/cm at room temperature, from a fit that is probably extrapolated, and which of two directions in rutile a field lowers more, in r²SCAN+rVV10, PBEsol and the LDA: 1 value is off by 39%, 54% and 17%, or with signs 39%, 54% and 17% (mark 30%); the sign is right in 1, 1 and 1 of 1 (mark 100%). That misses.", "Undoped oxides' soft modes at room temperature, in r²SCAN+rVV10, PBEsol and the LDA: 11 values are off by a mean 17%, 27% and 15%, or with signs −14%, −27% and −9% (mark 15%). That misses.", "Lattice constants from rutile to RuO₂, IrO₂ and SnO₂, in r²SCAN+rVV10, PBEsol and the LDA: 6 changes are off by 10%, 17% and 16% of their mean size (mark 20%); the sign is right in 6, 6 and 6 of 6 (mark 100%). That passes.", "Undoped oxides' lattice constants at room temperature, in r²SCAN+rVV10, PBEsol and the LDA: 12 values are off by a mean 0.2%, 0.3% and 1.2%, or with signs −0.2%, −0.3% and −1.2% (mark 0.5%). That passes.", "Undoped oxides' optical permittivity, which for the first method is PBEsol's on its structure, in r²SCAN+rVV10, PBEsol and the LDA: 7 values are off by a mean 15%, 16% and 15%, or with signs 15%, 16% and 15% (mark 10%). That misses.", "Undoped oxides' gaps, mostly optical ones, in HSE06, the dielectric-dependent hybrid, r²SCAN+rVV10, PBEsol and the LDA: 18 values are off by a mean 8%, 6%, 29%, 42% and 40%, or with signs −2.6%, 3.0%, −29%, −42% and −40% (mark 10%); 11 changes are off by 38%, 20%, 38%, 48% and 43% of their mean size (mark 50%); the sign is right in 10, 11, 10, 9 and 10 of 11 (mark 80%). That passes.", "Undoped rutile TiO₂ is much too soft here. Its permittivity in r²SCAN+rVV10 is about 270 along a and 440 along c, against a measured 90 and 167 at room temperature, and 115 and 251 at 4 K (Samara and Peercy). So it probably turns polar too readily with strain or dopants. In PBEsol even the stress-free crystal distorts, by its vibration at (½, ½, ¼), which the real one doesn't.", "A ferroelectric cell's permittivity is that of one frozen domain. So a dopant or strain that makes it more polar can lower it here, and yet raise it at room temperature, by bringing the Curie point nearer. No such permittivity has a check against measurements.", "A finer k-mesh moved a soft mode's force constant by up to 0.1 eV/Å² in rutile, anatase and SrTiO₃, which is about 3% of a permittivity of 100, and 30% of one of 1,000. Equivalent axes can differ by as much. Four cases were repeated whole on finer meshes, which moved their gaps by under 1%.", "In the first 63 repeats in Quantum ESPRESSO, with other potentials, PBEsol's 1/ε differed by a median 3%. Soft crystals differed more: KTaO₃'s permittivity was about 330 here and 2,500 there, and BaO's 109 and 75.", "The learned potential slightly favours polar forms. Of the first 135 cells that were searched again from another seed, two ended lower, by 1 and 4 meV per formula unit. "], "static_permittivity_normal_to_the_film": {"r²SCAN+rVV10": 93.4, "PBEsol": 111, "LDA": 81.9}, "static_permittivity_along_a_b_c": {"r²SCAN+rVV10": [85.9, 85.9, 145], "PBEsol": [91.7, 91.7, 178], "LDA": [79.4, 79.4, 156]}, "mean_static_permittivity": {"r²SCAN+rVV10": 105, "PBEsol": 120, "LDA": 105}, "principal_static_permittivities": {"r²SCAN+rVV10": [78.4, 93.4, 145], "PBEsol": [72.4, 111, 178], "LDA": [76.8, 81.9, 156]}, "optical_permittivity_along_a_b_c": {"PBEsol on the r²SCAN+rVV10 structure": [6.76, 6.76, 8.5], "PBEsol": [6.7, 6.7, 8.46], "LDA": [6.85, 6.85, 8.57]}, "normal to the film": {"static_permittivity's_numerical_range": {"r²SCAN+rVV10": [91.0, 95.9], "PBEsol": [108, 115], "LDA": [80.1, 83.8]}, "permittivity_between_fields_of_±1_MV_per_cm": {"r²SCAN+rVV10": 90.2, "PBEsol": 105, "LDA": 80.3}, "polarisation_gained_in_each_field_uC_per_cm2": {"r²SCAN+rVV10": [7.9, 7.9], "PBEsol": [9.18, 9.18], "LDA": [7.02, 7.02]}, "energy_stored_in_each_field_J_per_cm3": {"r²SCAN+rVV10": [3.84, 3.84], "PBEsol": [4.39, 4.39], "LDA": [3.46, 3.46]}}, "soft_mode_along_a_b_c_per_cm": {"r²SCAN+rVV10": [121, 121, 118], "PBEsol": [122, 122, 112], "LDA": [126, 126, 118]}, "its_share_of_the_ions'_permittivity": {"r²SCAN+rVV10": [0.18, 0.18, 0.21], "PBEsol": [0.15, 0.15, 0.23], "LDA": [0.15, 0.15, 0.28]}, "the_cell's_lowest_and_highest_optical_vibration_per_cm": {"PBEsol": [59, 794]}, "gap_eV": {"r²SCAN+rVV10": 2.34, "PBEsol": 1.99, "LDA": 1.95, "HSE06": 3.52, "dielectric-dependent hybrid": 3.21}, "dielectric-dependent_hybrid's_share_of_exact_exchange": 0.136, "space_group": {"r²SCAN+rVV10": "Imma", "PBEsol": "Imma", "LDA": "Imma"}, "a_b_c_A": {"r²SCAN+rVV10": [4.676, 4.676, 2.861], "PBEsol": [4.681, 4.681, 2.854], "LDA": [4.643, 4.643, 2.837]}, "angles_deg": {"r²SCAN+rVV10": [90.0, 90.0, 91.5], "PBEsol": [90.0, 90.0, 91.5], "LDA": [90.0, 90.0, 91.6]}, "volume_per_formula_unit_A3": {"r²SCAN+rVV10": 31.27, "PBEsol": 31.26, "LDA": 30.57}, "mean_polar_shift_of_Ti_along_a_b_c_A": {"r²SCAN+rVV10": [0.0, 0.0, 0.0], "PBEsol": [0.0, 0.0, 0.0], "LDA": [0.0, 0.0, 0.0]}, "as_a_film": {"normal_along_a_b_c": [0.71, 0.71, 0.0], "electrode's_a_c_A": {"r²SCAN+rVV10": [4.887, 2.772], "PBEsol": [4.89, 2.769], "LDA": [4.86, 2.755]}, "strain_of_a_c_that_sets_the_plane_percent": {"r²SCAN+rVV10": [3.31, -3.03], "PBEsol": [3.23, -2.9], "LDA": [3.38, -2.81]}, "mean_stress_in_the_plane_GPa": {"r²SCAN+rVV10": -2.6, "PBEsol": -2.7, "LDA": -1.3}, "energy_over_the_stress-free_cell_meV_per_formula_unit": {"r²SCAN+rVV10": 53.8, "PBEsol": 44.7, "LDA": 51.7}}, "what_explains_them_in_r²SCAN+rVV10": {"by_element": {"Ti": {"mean_bond_A": 1.939, "shortest_bond_A": 1.849, "coordination": 5.7, "largest_shift_A": 0.16, "mean_PBEsol_born_charge_along_a_b_c_e": [5.73, 5.73, 7.5]}, "O": {"largest_shift_A": 0.01, "mean_PBEsol_born_charge_along_a_b_c_e": [-2.87, -2.87, -3.75]}}, "framework's_bonds": {"ideal": 48, "lost": 0, "new": 0}, "valence_edge": {"over_the_mean_potential_at_the_oxygen_cores_eV": 122.67, "elements'_shares": {"O": 0.94, "Ti": 0.06}}, "conduction_edge": {"over_the_mean_potential_at_the_oxygen_cores_eV": 125.01, "elements'_shares": {"Ti": 0.94, "O": 0.06}}}, "changes": {"from": "rutile TiO₂, as a (110) film at 0% biaxial strain", "1000 over the static permittivity normal to the film": {"r²SCAN+rVV10": 7.0, "PBEsol": 5.6, "LDA": 7.1, "methods_agree_on_the_sign": "yes"}, "1000 over the mean static permittivity": {"r²SCAN+rVV10": 6.4, "PBEsol": 6.3, "LDA": 5.4, "methods_agree_on_the_sign": "yes"}, "the permittivity between fields of ±1 MV/cm normal to the film": {"r²SCAN+rVV10": -102.8, "PBEsol": -120.0, "LDA": -82.7, "methods_agree_on_the_sign": "yes"}, "the gap, in eV": {"r²SCAN+rVV10": 0.13, "PBEsol": 0.12, "LDA": 0.11, "HSE06": 0.12, "dielectric-dependent hybrid": 0.21, "methods_agree_on_the_sign": "yes"}}, "r²SCAN+rVV10_structure": {"cell_A": [[4.615, 4.615, 0.0], [4.736, -4.736, 0.0], [-4.675, 0.06, -5.722]], "fractional_positions": {"Ti": "0.3749 0.8522 0.7498; 0.1251 0.6478 0.2502; 0.8749 0.3976 0.7498; 0.2500 0.2500 0.5000; 0.6251 0.1024 0.2502; 0.0000 0.0233 0.0000; 0.7500 0.7500 0.5000; 0.5000 0.4767 0.0000", "O": "0.3738 0.1782 0.7476; 0.3754 0.5690 0.7508; 0.0544 0.7500 0.5000; 0.4456 0.7500 0.5000; 0.1262 0.3218 0.2524; 0.1246 0.9310 0.2492; 0.1954 0.5006 0.0000; 0.8738 0.0694 0.7476; 0.8754 0.6818 0.7508; 0.5544 0.2500 0.5000; 0.9456 0.2500 0.5000; 0.6262 0.4306 0.2524; 0.3046 0.9994 0.0000; 0.6954 0.9994 0.0000; 0.6246 0.8182 0.2492; 0.8046 0.5006 0.0000"}}, "run_times": ["a search with the learned potential PET-MAD, 3 runs (12 to 24 atoms): 47 to 77 s each on 16 vCPUs (AMD EPYC).", "PBEsol relaxation in VASP, 8 runs (12 to 24 atoms): 119 to 577 s each on 16 vCPUs (AMD EPYC, Intel Xeon).", "PBEsol forces on displaced atoms in VASP, 11 runs (24 atoms): 512 to 942 s each on 16 vCPUs (AMD EPYC, Intel Xeon).", "r²SCAN+rVV10 relaxation in VASP, 3 runs (12 to 24 atoms): 807 to 1,492 s each on 16 vCPUs (AMD EPYC).", "PBEsol permittivity and Born charges by perturbation theory in VASP, 3 runs (24 atoms): 1,226 to 1,314 s each on 16 vCPUs (AMD EPYC).", "r²SCAN+rVV10 forces on displaced atoms in VASP, 6 runs (24 atoms): 564 to 908 s each on 16 vCPUs (AMD EPYC, Intel Xeon).", "r²SCAN+rVV10 relaxation under constant forces in VASP (24 atoms): 908 s on 16 vCPUs (Intel Xeon).", "r²SCAN+rVV10 levels on a fine mesh in VASP (24 atoms): 388 s on 16 vCPUs (Intel Xeon).", "PBEsol relaxation under constant forces in VASP (24 atoms): 398 s on 16 vCPUs (AMD EPYC).", "PBEsol levels on a fine mesh in VASP, 3 runs (24 atoms): 271 to 318 s each on 16 vCPUs (AMD EPYC).", "LDA relaxation in VASP, 3 runs (12 to 24 atoms): 169 to 877 s each on 16 vCPUs (AMD EPYC, Intel Xeon).", "LDA forces on displaced atoms in VASP, 2 runs (24 atoms): 286 to 1,066 s each on 16 vCPUs (AMD EPYC, Intel Xeon).", "LDA permittivity and Born charges by perturbation theory in VASP (24 atoms): 2,097 s on 16 vCPUs (Intel Xeon).", "LDA relaxation under constant forces in VASP (24 atoms): 137 s on 16 vCPUs (Intel Xeon).", "LDA levels on a fine mesh in VASP (24 atoms): 281 s on 16 vCPUs (AMD EPYC).", "HSE06 single point in VASP, 2 runs (24 atoms): 667 to 762 s each on 32 vCPUs (AMD EPYC).", "dielectric-dependent hybrid single point in VASP (24 atoms): 358 s on 32 vCPUs (Intel Xeon)."]}